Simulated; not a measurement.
{"formula": "CaCo2Ga2", "space_group": "P4/nmm", "property": "Bader charges", "method": {"name": "r²SCAN, with Bader's analysis of the density", "program": "our DFT code", "known_error": "In our tests on over 100 crystals, our DFT code's and VASP's mean charges of an element differed by 0.01 e in the median, and by about 0.3 e at most, in perchlorates, where our DFT code's match a calculation with all the electrons."}, "notes": ["Sites are numbered by element in the order of the structure's list, and are given only where an element's atoms differ by 0.05 e or more.", "A Bader charge is not an oxidation state: in a salt it's usually smaller, and in an alloy it also counts how the atoms share the space.", "Our own script averages the atoms' charges, and gives any maximum of the density on a bond between two like atoms of a non-metal or metalloid to those atoms.", "Electrons between the atoms, as in an electride, count as an atom's unless the density has a maximum there.", "The remaining notes are on the crystal's structure and ground state.", "r²SCAN puts the magnetic metals Cr, Fe and Co too low in energy beside many of their compounds, so one that has been made can seem unstable, most of all where that element is among its competing phases.", "r²SCAN can give a metal moments that are too large, or that the real one lacks, and can choose the wrong order."], "structure": {"origin_choice": 2, "cell": {"a": 4.229, "c": 9.268}, "sites": [["Ca", "2c", 0.25, 0.25, 0.2442], ["Co", "2a", 0.75, 0.25, 0], ["Co", "2c", 0.25, 0.25, 0.621], ["Ga", "2b", 0.75, 0.25, 0.5], ["Ga", "2c", 0.25, 0.25, 0.8757]], "relaxed_in": "r²SCAN", "starting_structure": "a calculated one from the Alexandria database"}, "values": {"mean_charges_e": {"Ca": 1.39, "Co": -0.48, "Ga": -0.22}, "charges_of_unlike_sites_e": {"Co1": -0.33, "Co2": -0.63, "Ga1": -0.08, "Ga2": -0.36}, "mean_basin_volumes_Å3": {"Ca": 13.2, "Co": 16.8, "Ga": 18.0}}, "ground_state": {"method": "r²SCAN", "program": "our DFT code", "energy_above_hull_meV_per_atom": 215, "magnetic_order": "antiferromagnetic"}, "run_times": {"this_property": ["Our DFT code, r²SCAN single point with Bader charges (20 atoms, 288 k-points, spin-polarised): 58 s on 16 vCPUs (Intel Xeon)."]}}